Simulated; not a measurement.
{"formula": "CoH2Br2", "space_group": "C2/m", "property": "band gap", "method": {"name": "HSE06, without phonons or spin–orbit coupling", "program": "dft", "known_error": "In our tests on 44 magnetic insulators of 3d metals, HSE06 missed the measured gap, mostly an edge of absorption, by 0.7 eV on average, and was usually too wide."}, "notes": ["The least direct gap is taken within one spin.", "Excitations within a partly filled d shell can absorb light far below this gap.", "Coordinates of k are in the reciprocal axes of the conventional cell.", "The remaining notes are on the crystal's structure and ground state.", "r²SCAN+U+rVV10 can choose the wrong magnetic order, or give one to a crystal that really has none."], "caution": "The crystal's structure or ground state is in some doubt; see the notes after the results.", "structure": {"cell": {"a": 6.474, "b": 3.743, "c": 8.49, "beta": 90.47}, "sites": [["Co", "2a", 0, 0, 0], ["H", "4i", 0.0498, 0, 0.5223], ["Br", "4i", 0.3316, 0, 0.8303]], "relaxed_in": "r²SCAN+U+rVV10 (U = 2.3 eV on Co)", "starting_structure": "a calculated one from the Alexandria database"}, "values": {"band_gap_eV": 3.53, "gap_type": "between opposite spins", "valence_top_at": "zone-boundary point k = (0, 0, 0.5)", "conduction_bottom_at": "Γ", "least_direct_gap_eV": 4.0, "least_direct_gap_at": "Γ", "sizes_of_the_largest_moments_within_atomic_spheres_μB": {"Co": 2.68, "Br": 0.11}}, "ground_state": {"method": "r²SCAN+U+rVV10", "program": "dft", "energy_above_hull_meV_per_atom": 11, "band_gap_eV": 2.65, "magnetic_order": "ferromagnetic", "kind_of_order_is_decided_in_this_method": false}, "notes_on_the_results": {"notes": ["The valence top is in the majority spin, and the conduction bottom in the other.", "The remaining notes are on the crystal's structure and ground state.", "The magnetic order is undecided, since the lowest states are too close to rank with confidence."]}, "run_times": {"this_property": ["HSE06 single point with band energies (5 atoms, 72 k-points, bands at 1 k-point, spin-polarised): 16 s on 16 vCPUs (Intel Xeon)."]}}